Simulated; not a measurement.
{"formula": "Li2MnCl4", "space_group": "Imma", "property": "magnetic ground state among collinear orders", "method": {"name": "r²SCAN+U (U = 1.7 eV on Mn)", "program": "dft", "known_error": "On oxides and halides with a U in our tests, it told rightly whether a magnet has a net moment or is an antiferromagnet in 158 of 184, missed measured ordered moments by 0.3 μB on average, and gave an order to 10 of 11 that really have none. Its competing phases and elements may have used any of our builds. Put on one zero, their energies agreed within 0.13 meV per atom in nine of ten, but about one magnetic run in fifty ended in another state."}, "notes": ["The moments are spins alone, and a site's is that within a sphere whose radius is about 0.4 of its atom's shortest bond.", "A label such as Cl2 counts that element's sites, in the structure's order.", "In our tests on five chlorides and bromides, the gap in r²SCAN with a U was up to 1.5 eV too narrow."], "caution": "Some of these results are doubtful; see the notes after them.", "values": {"magnetic_order": "antiferromagnetic", "kind_of_order_is_decided_in_this_method": true, "net_moment_μB_per_formula_unit": 0.0, "site_moments_μB": {"Mn": [4.49, -4.49], "Cl2": [0.05, -0.05]}, "list_of_orders": [{"order": "the ground state's order (spins opposed in none of the Mn–Mn pairs at 3.75 Å, all at 6.40 Å and none at 7.36 Å)", "energy_meV_per_magnetic_atom": -0.8}, {"order": "spins opposed in none of the Mn–Mn pairs at 3.75 Å, half at 6.40 Å and all at 7.36 Å", "energy_meV_per_magnetic_atom": -0.6}, {"order": "spins opposed in half of the Mn–Mn pairs at 3.75 Å, half at 6.40 Å and all at 7.36 Å", "energy_meV_per_magnetic_atom": -0.6}, {"order": "spins opposed in half of the Mn–Mn pairs at 3.75 Å, half at 6.40 Å and none at 7.36 Å", "energy_meV_per_magnetic_atom": -0.4}, {"order": "spins opposed in all of the Mn–Mn pairs at 3.75 Å, none at 6.40 Å and none at 7.36 Å", "energy_meV_per_magnetic_atom": -0.3}, {"order": "parallel spins", "energy_meV_per_magnetic_atom": 0}]}, "structure": {"cell": {"a": 7.358, "b": 7.492, "c": 10.462}, "sites": [["Li", "4c", 0.25, 0.25, 0.25], ["Li", "4e", 0, 0.25, 0.6398], ["Mn", "4a", 0, 0, 0], ["Cl", "8h", 0, 0.0152, 0.2391], ["Cl", "8i", 0.2399, 0.25, 0.002]], "relaxed_in": "r²SCAN+U (U = 1.7 eV on Mn)", "starting_structure": "a calculated one from the Materials Project"}, "ground_state": {"method": "r²SCAN+U", "program": "dft", "energy_above_hull_meV_per_atom": 0}, "notes_on_the_results": {"notes": ["By their coarse meshes of k-points, the list's energies can be several meV off.", "The lowest orders that were compared lie within 1 meV per magnetic atom of each other, so in this method the crystal would order only below about 10 K, if at all, unless other pairs of spins couple more strongly.", "Spins are parallel out to 3.75 Å, and opposed in all of the Mn–Mn pairs at 6.40 Å and in none at 7.36 Å. The spins form alternating (001) layers, 5.2 Å apart.", "This is the lowest state found from nine collinear starts. The list's distances and energies, per Mn, are from rougher runs with fewer k-points, on the structure relaxed from parallel spins. With the full k-points, and relaxed only where that promised a gain, this state lies 0.8 meV per Mn below parallel spins. Relaxing this order promised next to no gain, so its structure is the one to which the parallel start relaxed. The list leaves out further states, from +0.1 up."]}}